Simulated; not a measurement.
{"series": "Crystals in Pm-3m with 3 Pd and 1 X in the primitive cell: Hall coefficients", "what_changes": "the element X, and at times its site or the structure's type", "about": "These values are gathered from the members' own records, and the series may have further members that aren't given here. A pair of members is compared in the methods that have both. The methods disagree on it if two put it in opposite orders, each by more than any stated margin, and it's otherwise too close to tell if one is within that margin. Signs are counted likewise. A percentage is null where the mean size is within the margin. Agreement between methods doesn't show that they're right.", "quantities": [{"quantity": "the mean weak-field Hall coefficient at 295 K, for equal mean free paths, in 1e-10 m³/C", "methods_and_checks": ["Plane-wave PAW DFT, on perfect crystals at zero pressure, some of which may really be disordered, or stable only at another pressure or temperature. The main method is r²SCAN. Every method takes the main one's 0 K lattice. The transport is semiclassical, and the scattering isn't calculated: all states are assumed to have equal paths. The mean is a third of the Hall tensor's trace, and is negative for electrons. Our Hall coefficients missed their lab check, which was fixed beforehand for equal paths. In 15 nonmagnetic compounds at room temperature, two of them silicides and none an aluminide, the main method's differed from the measured ones by a median 59%, with one sign wrong, and 5 of 14 elements' signs were wrong too. For equal times the compounds' differed by 57%, with no sign wrong. With the phonons' own scattering they differed by 39%, with no sign wrong, in the 14 that gave a value. Most of the measurements are of films or were read off figures, and three doubtful ones were left out. Other studies of three of our worst misses, which we looked for only afterwards, differ from those used by up to tenfold and lie nearer to ours, so these figures may overstate our errors up to twofold."], "members": [{"member": "MgPd3 (Pm-3m)", "note": "In HSE06 the program warned of a possible lower state, with a gap or unpaired spins, though true metals can get that warning too. None was searched for. In r²SCAN its bands' parts of the mean Hall coefficient for equal paths nearly cancel, so unequal scattering could change even its sign.", "r²SCAN": -0.242, "PBEsol": -0.173, "LAK": -0.228, "HSE06": -0.369, "r²SCAN with spin–orbit coupling": -0.329}, {"member": "ScPd3 (Pm-3m)", "r²SCAN": 2.78, "PBEsol": 2.62, "LAK": 2.64, "HSE06": 1.36, "r²SCAN with spin–orbit coupling": 2.62}, {"member": "TiPd3 (Pm-3m)", "note": "The mean Hall coefficient's sign depends on the scattering: r²SCAN's for equal paths is the opposite of that for equal times and the phonons' own scattering in r²SCAN, PBEsol and RPBE, and so may be wrong.", "r²SCAN": -10.3, "PBEsol": -12.0, "LAK": -8.85, "HSE06": -12.1, "r²SCAN with spin–orbit coupling": -10.4}, {"member": "YPd3 (Pm-3m)", "r²SCAN": 1.36, "PBEsol": 3.0, "LAK": 1.33, "HSE06": 1.27, "r²SCAN with spin–orbit coupling": 1.43}, {"member": "Pd3In (Pm-3m)", "note": "In HSE06 the program warned of a possible lower state, with a gap or unpaired spins, though true metals can get that warning too. None was searched for. The mean Hall coefficient's sign depends on the scattering: r²SCAN's for equal paths is the opposite of that for equal times and the phonons' own scattering in r²SCAN and RPBE, and so may be wrong.", "r²SCAN": 0.699, "PBEsol": 0.915, "LAK": 0.414, "HSE06": 0.104, "r²SCAN with spin–orbit coupling": 0.616}, {"member": "Pd3Sn (Pm-3m)", "r²SCAN": 45.7, "PBEsol": 47.3, "LAK": 30.8, "HSE06": 31.5, "r²SCAN with spin–orbit coupling": 44.0}, {"member": "LaPd3 (Pm-3m)", "r²SCAN": 1.19, "PBEsol": 1.2, "LAK": 1.23, "HSE06": 1.24, "r²SCAN with spin–orbit coupling": 1.18}, {"member": "LuPd3 (Pm-3m)", "r²SCAN": 2.99, "PBEsol": 2.91, "LAK": 1.67, "HSE06": 1.39, "r²SCAN with spin–orbit coupling": 2.83}, {"member": "Pd3Pb (Pm-3m)", "r²SCAN": 59.1, "PBEsol": 60.1, "LAK": 43.2, "HSE06": 46.5, "r²SCAN with spin–orbit coupling": 81.8}], "agreement": {"margin": 0.05, "all methods": {"on_each_member's_sign": {"agree": 9, "disagree": 0}, "on_each_pair's_order": {"agree": 32, "disagree": 3, "too_close_to_tell": 1}}, "PBEsol against r²SCAN": {"on_each_member's_sign": {"agree": 9, "disagree": 0}, "on_each_pair's_order": {"agree": 34, "disagree": 2}, "mean_difference": 0.288, "mean_absolute_difference_as_percent_of_the_mean_size": 5.2, "mean_absolute_difference_in_changes_between_members_as_percent_of_their_mean_size": 5.0}, "LAK against r²SCAN": {"on_each_member's_sign": {"agree": 9, "disagree": 0}, "on_each_pair's_order": {"agree": 35, "disagree": 1}, "mean_difference": -3.45, "mean_absolute_difference_as_percent_of_the_mean_size": 27.4, "mean_absolute_difference_in_changes_between_members_as_percent_of_their_mean_size": 27.8}, "HSE06 against r²SCAN": {"on_each_member's_sign": {"agree": 9, "disagree": 0}, "on_each_pair's_order": {"agree": 34, "disagree": 0, "too_close_to_tell": 2}, "mean_difference": -3.6, "mean_absolute_difference_as_percent_of_the_mean_size": 26.1, "mean_absolute_difference_in_changes_between_members_as_percent_of_their_mean_size": 23.5}, "r²SCAN with spin–orbit coupling against r²SCAN": {"on_each_member's_sign": {"agree": 9, "disagree": 0}, "on_each_pair's_order": {"agree": 36, "disagree": 0}, "mean_difference": 2.27, "mean_absolute_difference_as_percent_of_the_mean_size": 20.2, "mean_absolute_difference_in_changes_between_members_as_percent_of_their_mean_size": 23.4}}}, {"quantity": "the mean weak-field Hall coefficient at 295 K, for equal relaxation times, in 1e-10 m³/C", "methods_and_checks": ["Plane-wave PAW DFT, on perfect crystals at zero pressure, some of which may really be disordered, or stable only at another pressure or temperature. The main method is r²SCAN. Every method takes the main one's 0 K lattice. The transport is semiclassical, and the scattering isn't calculated: all states are assumed to have equal times. The mean is a third of the Hall tensor's trace, and is negative for electrons. Our Hall coefficients missed their lab check, which was fixed beforehand for equal paths. In 15 nonmagnetic compounds at room temperature, two of them silicides and none an aluminide, the main method's differed from the measured ones by a median 59%, with one sign wrong, and 5 of 14 elements' signs were wrong too. For equal times the compounds' differed by 57%, with no sign wrong. With the phonons' own scattering they differed by 39%, with no sign wrong, in the 14 that gave a value. Most of the measurements are of films or were read off figures, and three doubtful ones were left out. Other studies of three of our worst misses, which we looked for only afterwards, differ from those used by up to tenfold and lie nearer to ours, so these figures may overstate our errors up to twofold."], "members": [{"member": "MgPd3 (Pm-3m)", "note": "In HSE06 the program warned of a possible lower state, with a gap or unpaired spins, though true metals can get that warning too. None was searched for. In r²SCAN its bands' parts of the mean Hall coefficient for equal paths nearly cancel, so unequal scattering could change even its sign.", "r²SCAN": -1.66, "PBEsol": -1.47, "LAK": -1.69, "HSE06": -1.6, "r²SCAN with spin–orbit coupling": -1.61}, {"member": "ScPd3 (Pm-3m)", "r²SCAN": 1.27, "PBEsol": 1.42, "LAK": 1.2, "HSE06": 0.842, "r²SCAN with spin–orbit coupling": 1.46}, {"member": "TiPd3 (Pm-3m)", "note": "The mean Hall coefficient's sign depends on the scattering: r²SCAN's for equal paths is the opposite of that for equal times and the phonons' own scattering in r²SCAN, PBEsol and RPBE, and so may be wrong.", "r²SCAN": 15.9, "PBEsol": 14.6, "LAK": 16.4, "HSE06": 14.4, "r²SCAN with spin–orbit coupling": 15.7}, {"member": "YPd3 (Pm-3m)", "r²SCAN": 0.831, "PBEsol": 0.998, "LAK": 1.04, "HSE06": 0.795, "r²SCAN with spin–orbit coupling": 0.88}, {"member": "Pd3In (Pm-3m)", "note": "In HSE06 the program warned of a possible lower state, with a gap or unpaired spins, though true metals can get that warning too. None was searched for. The mean Hall coefficient's sign depends on the scattering: r²SCAN's for equal paths is the opposite of that for equal times and the phonons' own scattering in r²SCAN and RPBE, and so may be wrong.", "r²SCAN": -1.03, "PBEsol": -0.492, "LAK": -1.68, "HSE06": -1.99, "r²SCAN with spin–orbit coupling": -0.78}, {"member": "Pd3Sn (Pm-3m)", "r²SCAN": 39.1, "PBEsol": 51.2, "LAK": 25.5, "HSE06": 24.8, "r²SCAN with spin–orbit coupling": 40.6}, {"member": "LaPd3 (Pm-3m)", "r²SCAN": 0.77, "PBEsol": 0.839, "LAK": 0.925, "HSE06": 0.886, "r²SCAN with spin–orbit coupling": 0.764}, {"member": "LuPd3 (Pm-3m)", "r²SCAN": 1.15, "PBEsol": 1.42, "LAK": 1.13, "HSE06": 0.893, "r²SCAN with spin–orbit coupling": 1.32}, {"member": "Pd3Pb (Pm-3m)", "r²SCAN": 45.7, "PBEsol": 53.3, "LAK": 29.0, "HSE06": 28.3, "r²SCAN with spin–orbit coupling": 85.7}], "agreement": {"margin": 0.05, "all methods": {"on_each_member's_sign": {"agree": 9, "disagree": 0}, "on_each_pair's_order": {"agree": 30, "disagree": 3, "too_close_to_tell": 3}}, "PBEsol against r²SCAN": {"on_each_member's_sign": {"agree": 9, "disagree": 0}, "on_each_pair's_order": {"agree": 35, "disagree": 0, "too_close_to_tell": 1}, "mean_difference": 2.2, "mean_absolute_difference_as_percent_of_the_mean_size": 20.8, "mean_absolute_difference_in_changes_between_members_as_percent_of_their_mean_size": 22.6}, "LAK against r²SCAN": {"on_each_member's_sign": {"agree": 9, "disagree": 0}, "on_each_pair's_order": {"agree": 35, "disagree": 0, "too_close_to_tell": 1}, "mean_difference": -3.36, "mean_absolute_difference_as_percent_of_the_mean_size": 29.7, "mean_absolute_difference_in_changes_between_members_as_percent_of_their_mean_size": 32.9}, "HSE06 against r²SCAN": {"on_each_member's_sign": {"agree": 9, "disagree": 0}, "on_each_pair's_order": {"agree": 30, "disagree": 3, "too_close_to_tell": 3}, "mean_difference": -3.86, "mean_absolute_difference_as_percent_of_the_mean_size": 32.6, "mean_absolute_difference_in_changes_between_members_as_percent_of_their_mean_size": 34.3}, "r²SCAN with spin–orbit coupling against r²SCAN": {"on_each_member's_sign": {"agree": 9, "disagree": 0}, "on_each_pair's_order": {"agree": 36, "disagree": 0}, "mean_difference": 4.67, "mean_absolute_difference_as_percent_of_the_mean_size": 39.5, "mean_absolute_difference_in_changes_between_members_as_percent_of_their_mean_size": 48.7}}}, {"quantity": "the mean weak-field Hall coefficient at 295 K, for the phonons' own scattering, in 1e-10 m³/C", "methods_and_checks": ["Plane-wave PAW DFT, on perfect crystals at zero pressure, some of which may really be disordered, or stable only at another pressure or temperature. The main method is r²SCAN. The linearised Boltzmann equation was solved at 295 K, at each functional's own 0 K lattice and without spin–orbit coupling, with harmonic phonons and their couplings from density-functional perturbation theory. It leaves out thermal expansion, anharmonicity, defects and all other scattering. The mean is a third of the Hall tensor's trace, and is negative for electrons. Our Hall coefficients missed their lab check, which was fixed beforehand for equal paths. In 15 nonmagnetic compounds at room temperature, two of them silicides and none an aluminide, the main method's differed from the measured ones by a median 59%, with one sign wrong, and 5 of 14 elements' signs were wrong too. For equal times the compounds' differed by 57%, with no sign wrong. With the phonons' own scattering they differed by 39%, with no sign wrong, in the 14 that gave a value. Most of the measurements are of films or were read off figures, and three doubtful ones were left out. Other studies of three of our worst misses, which we looked for only afterwards, differ from those used by up to tenfold and lie nearer to ours, so these figures may overstate our errors up to twofold."], "members": [{"member": "MgPd3 (Pm-3m)", "note": "In HSE06 the program warned of a possible lower state, with a gap or unpaired spins, though true metals can get that warning too. None was searched for.", "r²SCAN": -1.54, "PBEsol": -1.23, "RPBE": -1.57}, {"member": "ScPd3 (Pm-3m)", "r²SCAN": 0.329, "PBEsol": 0.558, "RPBE": 0.416}, {"member": "TiPd3 (Pm-3m)", "note": "In r²SCAN the resistivity hadn't converged with the scattering's mesh.", "r²SCAN": 16.0, "PBEsol": 16.3, "RPBE": 16.7}, {"member": "YPd3 (Pm-3m)", "r²SCAN": 1.71, "PBEsol": 0.769, "RPBE": 1.77}, {"member": "Pd3In (Pm-3m)", "note": "In HSE06 the program warned of a possible lower state, with a gap or unpaired spins, though true metals can get that warning too. None was searched for. In PBEsol the program puts the Hall tensor's numerical error at over 5%.", "r²SCAN": -0.623, "PBEsol": 0.001, "RPBE": -0.44}, {"member": "Pd3Sn (Pm-3m)", "r²SCAN": 59.7, "PBEsol": 30.1, "RPBE": 89.5}, {"member": "LaPd3 (Pm-3m)", "r²SCAN": 1.69, "PBEsol": 1.18, "RPBE": 1.91}, {"member": "LuPd3 (Pm-3m)", "r²SCAN": 0.81, "PBEsol": 0.708, "RPBE": 0.954}, {"member": "Pd3Pb (Pm-3m)", "r²SCAN": 80.0, "PBEsol": 21.0, "RPBE": 28.8}], "agreement": {"margin": 0.05, "all methods": {"on_each_member's_sign": {"agree": 8, "disagree": 0, "too_close_to_tell": 1}, "on_each_pair's_order": {"agree": 34, "disagree": 1, "too_close_to_tell": 1}}, "PBEsol against r²SCAN": {"on_each_member's_sign": {"agree": 8, "disagree": 0, "too_close_to_tell": 1}, "on_each_pair's_order": {"agree": 34, "disagree": 1, "too_close_to_tell": 1}, "mean_difference": -9.85, "mean_absolute_difference_as_percent_of_the_mean_size": 56.4, "mean_absolute_difference_in_changes_between_members_as_percent_of_their_mean_size": 61.5}, "RPBE against r²SCAN": {"on_each_member's_sign": {"agree": 9, "disagree": 0}, "on_each_pair's_order": {"agree": 34, "disagree": 1, "too_close_to_tell": 1}, "mean_difference": -2.23, "mean_absolute_difference_as_percent_of_the_mean_size": 50.8, "mean_absolute_difference_in_changes_between_members_as_percent_of_their_mean_size": 60.6}}}, {"quantity": "the transverse magnetoresistance at 295 K, in 10 T and for a path of 10 nm, in %", "methods_and_checks": ["Plane-wave PAW DFT, on perfect crystals at zero pressure, some of which may really be disordered, or stable only at another pressure or temperature. The main method is r²SCAN. Every method takes the main one's 0 K lattice. The transport is semiclassical, and the scattering isn't calculated: all states are assumed to have equal paths. It's a mean over three axes at right angles, and has no lab check."], "members": [{"member": "MgPd3 (Pm-3m)", "note": "In HSE06 the program warned of a possible lower state, with a gap or unpaired spins, though true metals can get that warning too. None was searched for.", "r²SCAN": 2.0, "PBEsol": 2.0, "LAK": 2.1, "HSE06": 2.1, "r²SCAN with spin–orbit coupling": 1.9}, {"member": "ScPd3 (Pm-3m)", "r²SCAN": 0.96, "PBEsol": 1.0, "LAK": 0.71, "HSE06": 0.27, "r²SCAN with spin–orbit coupling": 0.69}, {"member": "TiPd3 (Pm-3m)", "r²SCAN": 0.73, "PBEsol": 0.74, "LAK": 0.66, "HSE06": 0.68, "r²SCAN with spin–orbit coupling": 0.63}, {"member": "YPd3 (Pm-3m)", "r²SCAN": 0.24, "PBEsol": 0.81, "LAK": 0.2, "HSE06": 0.2, "r²SCAN with spin–orbit coupling": 0.24}, {"member": "Pd3In (Pm-3m)", "note": "In HSE06 the program warned of a possible lower state, with a gap or unpaired spins, though true metals can get that warning too. None was searched for.", "r²SCAN": 1.4, "PBEsol": 1.5, "LAK": 1.2, "HSE06": 1.1, "r²SCAN with spin–orbit coupling": 1.1}, {"member": "Pd3Sn (Pm-3m)", "r²SCAN": 2.8, "PBEsol": 3.2, "LAK": 2.2, "HSE06": 2.3, "r²SCAN with spin–orbit coupling": 2.3}, {"member": "LaPd3 (Pm-3m)", "r²SCAN": 0.18, "PBEsol": 0.18, "LAK": 0.17, "HSE06": 0.17, "r²SCAN with spin–orbit coupling": 0.18}, {"member": "LuPd3 (Pm-3m)", "r²SCAN": 0.85, "PBEsol": 0.98, "LAK": 0.28, "HSE06": 0.21, "r²SCAN with spin–orbit coupling": 0.65}, {"member": "Pd3Pb (Pm-3m)", "r²SCAN": 3.4, "PBEsol": 3.8, "LAK": 2.8, "HSE06": 2.6, "r²SCAN with spin–orbit coupling": 2.6}], "agreement": {"margin": 0.01, "all methods": {"on_each_member's_sign": {"agree": 9, "disagree": 0}, "on_each_pair's_order": {"agree": 32, "disagree": 3, "too_close_to_tell": 1}}, "PBEsol against r²SCAN": {"on_each_member's_sign": {"agree": 9, "disagree": 0}, "on_each_pair's_order": {"agree": 35, "disagree": 1}, "mean_difference": 0.183, "mean_absolute_difference_as_percent_of_the_mean_size": 13.1, "mean_absolute_difference_in_changes_between_members_as_percent_of_their_mean_size": 18.4}, "LAK against r²SCAN": {"on_each_member's_sign": {"agree": 9, "disagree": 0}, "on_each_pair's_order": {"agree": 35, "disagree": 1}, "mean_difference": -0.249, "mean_absolute_difference_as_percent_of_the_mean_size": 19.4, "mean_absolute_difference_in_changes_between_members_as_percent_of_their_mean_size": 24.6}, "HSE06 against r²SCAN": {"on_each_member's_sign": {"agree": 9, "disagree": 0}, "on_each_pair's_order": {"agree": 33, "disagree": 2, "too_close_to_tell": 1}, "mean_difference": -0.326, "mean_absolute_difference_as_percent_of_the_mean_size": 24.9, "mean_absolute_difference_in_changes_between_members_as_percent_of_their_mean_size": 30.8}, "r²SCAN with spin–orbit coupling against r²SCAN": {"on_each_member's_sign": {"agree": 9, "disagree": 0}, "on_each_pair's_order": {"agree": 36, "disagree": 0}, "mean_difference": -0.252, "mean_absolute_difference_as_percent_of_the_mean_size": 18.1, "mean_absolute_difference_in_changes_between_members_as_percent_of_their_mean_size": 22.3}}}]}